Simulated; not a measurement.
{"step": "Al(CH3CH(CH2)CH3)2* + RhCl(CO)2* → Al(CH3CH(CH2)CH3)2Cl* + Rh(CO)2*", "abbreviations": {"CH3CH(CH2)CH3": "isobutyl, C4H9"}, "face": "RhAl(110)", "about": "Part of a network of reactions for the thermal atomic layer deposition of RhAl on itself. The slab was cut from the crystal at rev-vdW-DF2's lattice (a = 2.990 Å), and is 6.4 Å thick, with its lowest 50% of atoms held and Al and Rh outermost. In rev-vdW-DF2 it had the lowest surface energy of 8 endings of 5 low-index faces that aren't polar, each in its smallest cell, at chemical potentials midway between those of the film's equilibria with its two neighbouring solids. In rev-vdW-DF2's tests of this slab with Cl, CO and an adatom, a finer k-mesh than the energies' moved an energy of adsorption by up to 0.04 eV (2.3%), a wider cell (where the site was the same) by 0.009 eV (0.5%), and more held layers by 0.06 eV (3.7%), where the percentages are of those energies' mean size.", "method": "Plane-wave PAW DFT in our DFT code. rev-vdW-DF2 made the structures and vibrations, from starts that learned potentials proposed, and r²SCAN+rVV10, optB88-vdW and RPBE are single points on those structures. optB88-vdW is close kin to rev-vdW-DF2, so their agreement shows little, and RPBE has no dispersion, so it binds large fragments too weakly. A star marks what is adsorbed. Each fragment is alone in its cell on a clean face, where a film that grows is crowded and rough. Energies are electronic, with no zero-point energy unless they say so. The slab is Al56Rh56, with its lowest 56 atoms held, in a cell of 1.77 nm² by 25 Å, with a dipole correction. Its k-mesh is 2×2 shifted for structures and 2×2 shifted for energies, which are extrapolated from a Gaussian smearing of 0.2 eV. Each energy had a search for lower electronic states. rev-vdW-DF2's also tested for a magnet, and the other methods have spin only where it found one. Wavenumbers are with the slab held still, so by the reduced mass the stretch of a bond to one of its atoms is too low, by up to about half where that atom is much the lighter. Reactants and products are each at their lowest found, and apart, from runs that aren't among those timed here. For a metal complex that any cycle doses, a whole silane, H2, O2, O3 and N2O, that is only among the forms in which it lands from the gas. Atoms count as bonded within 1.22 times the sum of their covalent radii plus 0.1 Å, and hollows of different stacking aren't told apart.", "search": "The learned potential PET-MAD began 18 scans and 40 guesses with the bonds half made, and refined the lowest, which it also tried at 24 other places. Another learned potential climbed from 32 copies of the lowest tops. DFT tried 3 of the lowest paths, and a lower one may exist. Moves between sites and conformers are taken to be faster than the step. One calculator jumped between all these structures, which is the likely cause of any warning on its trajectory's energy.", "known_errors": ["Against 15 barriers of small molecules on Ru, Rh, Ir and NiAl, derived from measurements (three are those of functionals that match molecular beams, one of them RPBE), the mean absolute error was 0.41 eV (46% of the mean size) in rev-vdW-DF2, 0.50 (55%) in r²SCAN+rVV10, 0.35 (39%) in optB88-vdW and 0.16 (18%) in RPBE. On average rev-vdW-DF2 put the 7 from the gas 0.56 eV (77%) too low, the 5 splittings on the surface 0.29 eV (31%) too low and the 3 recombinations 0.28 eV (22%) too high. In rev-vdW-DF2, 29 differences between them of over 0.2 eV (0.87 on average) were 58% off, and 86% had the right sign. So rev-vdW-DF2 missed our pass mark (0.2 eV and 25%, with differences under 50% off and 85% right in sign). RPBE met it. Trends between faces are barely tested. No measured case had a halogen, a precursor or a large ligand, or was on Mo or a silicide.", "In all 26 whole reactions that were checked against tabulated enthalpies (of metal halides, carbonyls and RuO₄), all four methods put the way from the gaseous precursor to the film too far uphill, by a mean 1.6 to 1.9 eV a molecule (47% to 57% of the mean size). Their spread doesn't show this error, and how it's shared among the steps is unknown.", "A random 162 steps were searched again on PET-MAD alone, about three times as hard and from another seed. In rev-vdW-DF2 its top was over 0.1 eV lower (about 14% of a typical barrier) in 24, and that much higher in 11. Only 10 of the lower ones were converged saddles that lead to the products, and those were at most 0.5 eV lower.", "As a test of the program alone, VASP made r²SCAN+rVV10 single points on the same structures for 1099 steps of smaller fragments without spin. Its barriers differed from our DFT code's by a mean 0.004 eV (0.6% of their mean size), and by at most 0.03."], "outcome": "The top is a saddle that was converged on DFT's forces, with a negative curvature along its mode. DFT relaxations from its two sides gave the structures before and after it. Those could stop at 0.05 eV/Å, so either may be a shelf and no true minimum.", "top_above_the_reactants_eV": {"r²SCAN+rVV10": 0.48, "optB88-vdW": 0.42, "RPBE": 0.48}, "rates": {"about": "By transition-state theory, at kT/h over the highest in free energy of the top and the two sides, with no tunnelling, diffusion or count of equivalent paths. Where two fragments meet, a constant is per site, and is to be multiplied by both coverages. The adsorbate's atoms vibrate harmonically on a rigid slab, with imaginary modes and those under 50 cm⁻¹ raised to that, which understates the entropy of what is loosely bound.", "°C": [200, 300, 400], "forward": {"rev-vdW-DF2_zero_point_change_to_the_top_eV": -0.02, "rev-vdW-DF2_prefactor_over_the_top_at_300_°C_per_s": "3.5e+12", "log10_rate_constant_per_s": {"rev-vdW-DF2": [7.9, 8.8, 9.3], "r²SCAN+rVV10": [7.7, 8.5, 9.1], "optB88-vdW": [8.2, 9.0, 9.5], "RPBE": [7.7, 8.5, 9.1], "range": [0.5, 0.5, 0.4], "range_without_RPBE": [0.5, 0.5, 0.4]}}, "backward": {"rev-vdW-DF2_zero_point_change_to_the_top_eV": -0.01, "rev-vdW-DF2_prefactor_over_the_top_at_300_°C_per_s": "3.4e+12", "log10_rate_constant_per_s": {"rev-vdW-DF2": [0.4, 2.5, 4.0], "r²SCAN+rVV10": [-0.1, 2.1, 3.7], "optB88-vdW": [0.7, 2.8, 4.2], "RPBE": [0.4, 2.5, 4.0], "range": [0.8, 0.7, 0.5], "range_without_RPBE": [0.8, 0.7, 0.5]}}}, "in_rev-vdW-DF2": {"apart": {"Al(CH3CH(CH2)CH3)2*": "Al to 1 Rh", "RhCl(CO)2*": "Rh to 1 Al and 2 Rh; C to 1 Rh (×2); Cl to 1 Al and 1 Rh", "Al(CH3CH(CH2)CH3)2Cl*": "Al to 1 Al and 1 Rh; Cl to 1 Al and 1 Rh", "Rh(CO)2*": "Rh to 2 Al and 2 Rh; C to 1 Rh (×2)"}, "along_the_path": {"before": {"eV_against_the_top_on_the_structures_mesh": -0.42, "parting_Rh28–Cl33_Å": 2.53, "forming_Al1–Cl33_Å": 4.97, "bonded": "Al to 1 Rh; Rh to 1 Al and 2 Rh; C to 1 Rh (×2); Cl to 1 Rh"}, "top": {"eV_against_the_top_on_the_structures_mesh": 0.0, "parting_Rh28–Cl33_Å": 3.75, "forming_Al1–Cl33_Å": 3.83, "bonded": "Al to 1 Rh; Rh to 1 Al and 2 Rh; C to 1 Rh (×2); Cl to 1 Rh"}, "after": {"eV_against_the_top_on_the_structures_mesh": -0.3, "parting_Rh28–Cl33_Å": 4.86, "forming_Al1–Cl33_Å": 2.7, "bonded": "Al to 2 Al and 1 Rh; Rh to 1 Al and 2 Rh; C to 1 Rh (×2); Cl to 1 Al and 1 Rh"}}, "at_the_top": {"bonds_to_the_slab_Å": {"Al1–Rh(s)": [2.47], "Rh28–Al(s)": [2.38], "Rh28–Rh(s)": [2.77, 2.81], "C29–Rh(s)": [2.0], "C31–Rh(s)": [2.0], "Cl33–Rh(s)": [2.43]}, "own_bonds_Å": {"Al1–C2": 2.0, "C2–C5": 1.52, "C5–H6": 1.16, "C5–C7": 1.52, "C5–C11": 1.53, "Al1–C15": 2.0, "C15–C18": 1.52, "C18–H19": 1.15, "C18–C20": 1.53, "C18–C24": 1.52, "Rh28–C29": 1.99, "C29–O30": 1.18, "Rh28–C31": 1.98, "C31–O32": 1.19}, "bader_charge_e": -0.75, "bader_charges_e": {"Al1": 2.03, "C2": -0.66, "C5": 0.06, "C7": 0.01, "C11": 0.02, "C15": -0.67, "C18": 0.06, "C20": 0.01, "C24": 0.02, "Rh28": -0.18, "C29": 0.78, "O30": -1.1, "C31": 0.77, "O32": -1.1, "Cl33": -0.56}, "work_function_eV": {"clean": 5.02, "with_it": 4.95}, "d_band_centre_of_the_bonded_atoms_when_clean_eV": -1.62, "largest_move_of_a_slab_atom_Å": 0.22, "wavenumbers_cm-1": "77i 23 40 42 47 55 61 69 75 82 98 101 104 106 126 150 162 179 197 206 210 229 233 252 258 277 280 324 329 345 362 379 382 384 412 428 439 443 531 555 609 627 652 805 806 875 875 934 935 939 941 971 986 1026 1037 1102 1114 1141 1142 1147 1154 1215 1225 1241 1244 1342 1343 1360 1361 1379 1383 1421 1421 1428 1428 1441 1443 1444 1445 1763 1784 2309 2346 2873 2879 2906 2911 2914 2920 2925 2930 2970 2976 2979 2981 2981 2986 2987 2992", "structure_Å": "Al1 0.00 0.00 2.34; C2 1.64 0.37 3.43; H3 2.20 -0.59 3.41; H4 1.32 0.51 4.48; C5 2.55 1.52 3.03; H6 2.63 1.52 1.88; C7 1.97 2.87 3.42; H8 1.89 2.94 4.52; H9 0.95 3.02 3.01; H10 2.60 3.70 3.08; C11 3.99 1.37 3.53; H12 4.43 0.41 3.19; H13 4.63 2.19 3.16; H14 4.01 1.38 4.63; C15 -1.72 -0.33 3.31; H16 -1.51 -0.25 4.39; H17 -2.37 0.53 3.07; C18 -2.44 -1.64 3.03; H19 -2.46 -1.80 1.89; C20 -3.91 -1.62 3.46; H21 -4.42 -2.56 3.18; H22 -4.45 -0.78 2.99; H23 -3.99 -1.50 4.55; C24 -1.70 -2.84 3.61; H25 -1.68 -2.78 4.71; H26 -2.18 -3.79 3.34; H27 -0.66 -2.87 3.26; Rh28 -5.29 4.86 1.98; C29 -4.45 6.66 2.00; O30 -4.08 7.20 2.99; C31 -7.25 5.09 2.00; O32 -7.89 5.30 2.97; Cl33 -1.87 3.34 2.25; Rh(s) 0.18 -0.22 -0.11; Al(s) -4.65 4.00 -0.15; Rh(s) -4.64 6.76 0.01; Rh(s) -7.22 4.93 0.00; Rh(s) -2.22 3.24 -0.16"}}, "notes": ["Whatever has over nine atoms other than H is in a wider cell than the rest. Each energy is taken against its own cell's clean slab."], "run_times": ["a search for a fragment's poses with the learned potential PET-MAD (139 atoms): 1,195 s on 16 vCPUs (AMD EPYC).", "a search for a step's saddles with the learned potential PET-MAD (145 atoms): 3,608 s on 16 vCPUs (AMD EPYC).", "rev-vdW-DF2 search for a saddle and its ends in our DFT code, with the learned potential PET-MAD choosing the steps, 2 runs (145 atoms): 2,195 to 3,037 s each on 16 vCPUs (Intel Xeon).", "rev-vdW-DF2 relaxation of a slab in our DFT code (112 atoms): 67 s on 16 vCPUs (AMD EPYC).", "rev-vdW-DF2 single point on a slab in our DFT code, with a search for lower electronic states, 3 runs (112 to 145 atoms): 44 to 796 s each on 16 vCPUs (AMD EPYC, Intel Xeon).", "r²SCAN+rVV10 single point on a slab in our DFT code, with a search for lower electronic states, 2 runs (112 to 145 atoms): 207 to 277 s each on 16 vCPUs (AMD EPYC, Intel Xeon).", "optB88-vdW single point on a slab in our DFT code, with a search for lower electronic states, 2 runs (112 to 145 atoms): 58 to 65 s each on 16 vCPUs (AMD EPYC).", "RPBE single point on a slab in our DFT code, with a search for lower electronic states, 2 runs (112 to 145 atoms): 45 to 81 s each on 16 vCPUs (AMD EPYC, Intel Xeon).", "searches for saddles and their ends with a learned potential, and not DFT (145 atoms): 44 s on one shared H100.", "rev-vdW-DF2 force constants of an adsorbate by finite differences in our DFT code, 6 runs (145 atoms): 940 to 2,643 s each on 16 vCPUs (AMD EPYC, Intel Xeon)."]}